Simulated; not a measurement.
{"formula": "Ag2ZnSiO4", "space_group": "Pc", "property": "spin–orbit splittings at the band edges", "method": {"name": "r²SCAN with spin–orbit coupling", "program": "dft", "known_error": "In our tests on 11 semiconductors with no atom heavier than tellurium, r²SCAN's split-off energies were typically 5% under the measured ones (in Carrier and Wei, arXiv:cond-mat/0403409), while its gaps are usually too narrow, and its spin splittings have had only one test against measurement (Sakano et al., arXiv:1205.3005)."}, "notes": ["The bands, and so the gap, were made self-consistent with spin–orbit coupling, with no atom moved.", "Coordinates of k are in the reciprocal axes of the conventional cell.", "The remaining notes are on the crystal's structure and ground state.", "r²SCAN puts Cu's and Ag's filled d levels too high, so such a compound's gap is typically 0.8 to 1.5 eV too narrow, and can close."], "structure": {"cell": {"a": 5.468, "b": 5.454, "c": 8.779, "beta": 127.53}, "sites": [["Ag", "2a", 0, 0.1992, 0], ["Ag", "2a", 0.2194, 0.2986, 0.7348], ["Zn", "2a", 0.4805, 0.1912, 0.4919], ["Si", "2a", 0.7337, 0.3117, 0.2436], ["O", "2a", 0.0643, 0.2892, 0.2812], ["O", "2a", 0.4735, 0.154, 0.0509], ["O", "2a", 0.6248, 0.4012, 0.7109], ["O", "2a", 0.7683, 0.2069, 0.4305]], "relaxed_in": "r²SCAN", "starting_structure": "a measured one from the Crystallography Open Database"}, "values": {"r²SCAN_gap_without_the_coupling_eV": 1.05, "r²SCAN_gap_with_the_coupling_eV": 0.98, "valence_top_at": "near k = (0.15, 0.5, 0.23)", "conduction_bottom_at": "Γ", "valence_spin_splitting_meV": 93, "conduction_spin_splitting_meV": 0, "conduction_spin_splitting_coefficient_α_eV_Å": "under 0.05"}, "ground_state": {"method": "r²SCAN", "program": "dft", "energy_above_hull_meV_per_atom": 15, "magnetic_order": "none"}, "notes_on_the_results": {"notes": ["Without the coupling, neither edge is a threefold level that lies clear of the other bands, so no split-off energy is given.", "Spins at the valence edge: the band's two branches lie 93 meV apart, with their spins along [0 1 0]. The edge is a valley away from the k-points at which time reversal makes them meet, so it has no Rashba coefficient.", "Spins at the conduction edge: the band's two branches lie within 1 meV of each other. Near Γ they have no splitting that is linear in k, or one with a coefficient under 0.05 eV Å."]}, "run_times": {"this_property": ["r²SCAN+SOC single point with band energies (16 atoms, 54 k-points, with a search for the band edges): 5.3 min on 16 vCPUs (AMD EPYC)."]}}